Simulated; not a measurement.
{"formula": "TmPt2Si2", "space_group": "I4/mmm", "property": "orbital make-up of the electronic states", "method": {"name": "r²SCAN, with Löwdin's projections of the states", "program": "our DFT code", "known_error": "In our tests on 61 crystals, our DFT code and VASP agreed within 0.05 eV on a centre and 1 point on a share nine times in ten, but another choice of orbitals often changes a share by 10 to 60% of itself, and typically moves a centre by 0.1 eV, or by 0.3 for an early metal's d and 0.7 for a metal's p."}, "notes": ["Our DFT code projects the states on free atoms' orbitals, made orthogonal by Löwdin's method, and our own script averages over energy, so counts and shares are approximate.", "A shell's centre is the mean energy of the middle 80% of its filled states, over all its element's atoms, and its marks are the means around their 10% and 90% points. Its count includes its share of the bonds, so a formally empty shell has one too.", "Energies are from the Fermi level, and states are counted down to −12 eV, or −17 for Tm 5d and Si 3p. A shell may have gaps between its marks, so its centre is a mean and needn't be a level. Weight in a distant band can pull a mark far out, and the centre too.", "Densities of states are of both spins, and are converged to about 5%, except beside narrow peaks and in dips. Those at the Fermi level are averaged over about 0.1 eV, so beside a steep edge they take in its tail.", "The rest of the states lies in shells that aren't named, such as most elements' outer s, or in no orbital, as between the atoms. Most metals' empty p shells aren't projected on, so their neighbours' counts and shares take in part of that weight.", "The d shell of Tm is wide enough to take in part of the neighbours' states, so its weight in the filled states and at the Fermi level can be too high.", "These states are calculated without spin–orbit coupling, which would split Pt 5d.", "The remaining notes are on the crystal's structure and ground state.", "A real form can lie above another if it is made at high pressure or temperature. DFT can also misrank two forms, as r²SCAN puts rutile above anatase, and hcp Co above bcc.", "Tm is calculated as trivalent, with its 4f electrons held in the core, so their moment and levels are left out. Its PAW file is pslibrary's, regenerated with an added f projector that was set by agreement with VASP.", "The ground state's values with spin–orbit coupling are our DFT code's without it, plus the changes that VASP finds in r²SCAN, since our DFT code can't add it with our PAW files that hold 4f electrons in the core."], "caution": "The crystal's structure or ground state is in some doubt; see the notes after the results.", "structure": {"cell": {"a": 4.147, "c": 9.767}, "sites": [["Tm", "2a", 0, 0, 0], ["Pt", "4d", 0, 0.5, 0.25], ["Si", "4e", 0, 0, 0.3825]], "relaxed_in": "r²SCAN", "starting_structure": "a measured one from the Crystallography Open Database"}, "values": {"filled_shells": {"Tm 5d": {"electrons_per_atom": 2.1, "centre_eV": -3.21, "lower_mark_eV": -8.7, "upper_mark_eV": -0.3}, "Pt 5d": {"electrons_per_atom": 9.0, "centre_eV": -4.45, "lower_mark_eV": -6.7, "upper_mark_eV": -1.9}, "Si 3p": {"electrons_per_atom": 3.0, "centre_eV": -4.61, "lower_mark_eV": -7.9, "upper_mark_eV": -0.9}}, "states_at_the_fermi_level_per_eV_per_atom": 0.52, "mean_states_per_eV_per_atom_in_ranges_from_the_fermi_level": {"−1.5 to 0 eV": 0.45, "−0.3 to 0 eV": 0.63, "0 to 0.3 eV": 0.41, "0 to 1.5 eV": 0.3}, "shares_at_the_fermi_level_percent": {"Pt 5d": 38, "Si 3p": 26, "Tm 5d": 24, "the rest": 13}, "states_at_the_fermi_level_per_eV_per_atom_of_its_element": {"Tm 5d": 0.62, "Pt 5d": 0.5, "Si 3p": 0.34}}, "ground_state": {"method": "r²SCAN", "program": "our DFT code", "energy_above_hull_meV_per_atom": 65, "magnetic_order_without_4f_moments": "none"}, "notes_on_the_results": {"notes": ["Within 1.5 eV of the Fermi level the density of states, per eV and atom and averaged over about 0.1 eV, is highest (0.64) at −0.15 eV. It stays above half of that from −0.97 to +0.38 eV. Within 1.5 eV of the Fermi level it is lowest (0.19) at the upper end of that range.", "The remaining notes are on the crystal's structure and ground state.", "The crystal lies 65 meV per atom above another structure of this formula, one built by analogy with a form of ErPt₂Si₂, in space group P4/nmm."]}, "run_times": {"this_property": ["Our DFT code, r²SCAN single point with density of states (5 atoms, 9×9×9 k-mesh, 17×17×17 k-mesh for the density of states): 27 s on 4 vCPUs (AMD EPYC)."]}}